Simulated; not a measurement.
{"material": "Cu₃Sn with Co on 9 of 30 Cu sites and Ga on 3 of 10 Sn sites", "family": "alloyed compounds of solder joints and wire bonds", "design": {"compound": "Cu3Sn", "pad_additive": "Co", "pad_percent": 30, "solder_additive": "Ga", "solder_percent": 30}, "method": "r²SCAN with PAW at 550 eV and 0.25 eV of Methfessel–Paxton smearing, on a k-mesh that stands for a block about 54 Å wide (80 Å for cells of up to eight atoms). The cell and atoms are relaxed within their starting symmetry, from a measured structure or a listed one that a learned potential may have relaxed. Additives sit where the learned potential PET-MAD, by relaxing candidates, finds them lowest. The elements and rivals were relaxed beforehand in the same way. Where a crystal has no moments and its bands overlap by under 0.4 eV, its gap is given too, in r²SCAN and HSE06, without spin–orbit coupling.", "check_against_measurements": {"summary": "For plain compounds the change of volume passed its check against diffraction, where differences between two missed by 1.6 percentage points (root mean square, 106 crystals), or 2.1 for those of Fe and Co (19). So did an additive's effect on it in alloys without Fe or Co, missing by 0.8 in 10 series. The heat was compared with calorimetry on 52 crystals, and on 11 additions, whose effects it missed by 3.7 kJ for each mole of atoms, against a bar of 2.5, and the energy above rivals is unchecked.", "properties": {"change of volume": {"bar": "missed, with an error in an additive's effect of 1.01 percentage points in alloys with Fe or Co, the only ones that missed, against a bar of 1 and 1.7 for predicting no change", "least_change_taken_as_resolved": "2.2 percentage points"}, "heat of reaction": {"bar": "missed, with an error in a change of 11 kJ for each mole of atoms, against a bar of 8 and 27 for predicting no change", "least_change_taken_as_resolved": "11.1 kJ/mol of atoms"}}}, "no_result": "The electrons did not reach self-consistency.", "run_times": ["search of arrangements with the learned potential PET-MAD (40 atoms): 521 s on 16 vCPUs (Intel Xeon).", "r²SCAN relaxation of the cell (40 atoms): 8,615 s on 16 vCPUs (AMD EPYC).", "r²SCAN relaxation of the cell (40 atoms): 7,576 s on 60 vCPUs (AMD EPYC).", "r²SCAN relaxation of the cell, with no result: 9,577 s on 60 vCPUs (AMD EPYC)."]}